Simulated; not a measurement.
{"material": "amorphous La₂Si₂O₇", "defect": "Al in place of La", "method": "These results are calculated by density functional theory, in the hybrid HSE06 unless a key names another functional. The film is modelled by 6 periodic cells, with no surface, which were chosen from 8 for a low energy, a wide gap and few dangling bonds. First the learned potential PET-MAD-S 1.6 quenched them from the melt at about 70 K/ps, with springs to keep hot anions from pairing. r²SCAN then aged each by keeping whichever of over 100 local disturbances lowered it, and r²SCAN+rVV10 relaxed it to zero stress. Plain r²SCAN then relaxed its atoms once more. Each site is a random La atom of a cell. The film only relaxes about the defect, and isn't melted or annealed with it, so an impurity that was there during growth may be bonded otherwise. Our plane-wave PAW DFT code relaxed each charge at fixed volume and spin, first in r²SCAN (500 eV) from distorted starts and from the neighbouring charges' structures, and then in HSE06 (450 eV) from the best of those, at Γ. Spin–orbit coupling and zero-point motion are left out. Charged cells have Kumagai and Oba's correction, and vertical levels that of Gake et al., both in our own code, with the film's dielectric constants from perturbation theory in r²SCAN, at Γ in one to three of its cells.", "known_error": "In our tests, mostly on vacancies, H and main-group guests in oxides and nitrides, a site's thermodynamic level in HSE06 moved by 0.05 eV in VASP at the same structures (root mean square), by 0.2 in a cell four times as large, and by 0.2 with 60% more starts, which moved a mean of six sites by 0.1. Most hardly moved, and a few by 1 eV or more. Those starts moved HSE06's vertical levels by 0.4 eV, and formation energies in both HSE06 and r²SCAN by 0.2, apart from two sites in Si₃N₄. Where we compared them, HSE06's gaps of such cells lay from about 1.5 eV under measured ones (SiO₂ and AlN) to about 1 over (Nb₂O₅), so whether a level near an edge is in a real film's gap isn't settled.", "check_against_measurements": "In HSE06, eleven vertical levels in amorphous oxides were 0.9 eV from measured absorption, photoemission and detrapping energies (root mean square), which misses our bar of 0.6, though an absorption also has the attraction that these leave out. The error in a change was 1.2 eV, against 2.1 for predicting none. HSE06's thermodynamic levels in two silicate glasses failed against redox potentials in melts: under 80% of pairs were in order, and changes were worse than predicting none. A melt compensates each charge and these cells don't, and the errors follow the defect's charge, by about 1 eV for each unit.", "definitions": "A level is the Fermi level at which two relaxed charges are equal in energy, whatever barrier lies between them. A vertical level keeps the atoms of its first charge, and has no attraction between electron and hole. Each method's edges are its own highest filled and lowest empty levels of the same cell with nothing added. They can be tail states, and they and the film's own traps can lie on the miscoordinated atoms that a fast quench leaves. U is the level at which a charge gains an electron less that at which it loses one. It is given only at sites where every carrier is on or beside the defect, and the spin on the Al changes in both steps with no bond between anions made or broken, so its mean needn't be the difference of the mean levels. A carrier counts as spread if under about half of it lies in a sphere of 15 atoms' volume. So small a cell can't hold a shallow, hydrogen-like state. A state with no unpaired electron is spin-restricted. Each method has its own state of each charge, which is the lowest that it found, except that one with a spread carrier has to be 0.7 eV lower to count, and one with a carrier trapped elsewhere 0.5 eV. Charges that weren't tried can be lower, as the film itself can trap further carriers. A bond is any contact within 0.45 Å of the covalent radii's sum that no third atom bridges at over 80°. Formation energies have the Fermi level at the method's own valence edge, and exchange atoms with fcc Al and double hcp La. They leave out what the glass itself gained, where undoing the defect shows a gain. If the Al held all the change, its formal valence would be the charge plus 3. An atom's spin or share is that in its Voronoi cell.", "charges_tried": ["+1", "0", "−1"], "site": "2 of 6", "place_angstrom": [5.8, 3.87, 4.61], "bonds_of_the_La_that_was_there_in_r2scan": "O at 2.36, O at 2.43, O at 2.52, O at 2.53, O at 2.59, O at 2.61 Å", "the_host_cells_atoms_by_number_of_bonds_in_r2scan": {"La": {"6": 3, "7": 6, "8": 11}, "O": {"2": 3, "3": 46, "4": 21}, "Si": {"4": 20}}, "structure_before_relaxing_made_from_the_r2scan_host": {"lattice_angstrom": [[11.827, -0.189, -0.436], [-0.199, 11.083, 0.387], [-0.418, 0.364, 11.994]], "positions_angstrom": {"La1": [1.03, 6.84, 3.81], "La2": [10.43, 5.67, 6.01], "La3": [8.43, 5.66, 9.57], "La4": [3.99, 1.27, 1.88], "La5": [2.91, 9.39, 6.31], "La6": [5.82, 4.3, 0.14], "La7": [7.05, 10.59, 5.03], "La8": [8.84, 6.11, 2.24], "La9": [1.8, 6.75, 9.69], "La10": [2.69, 10.22, 9.88], "La11": [7.77, 9.98, 1.3], "La12": [11.55, 1.12, 1.29], "La13": [2.99, 3.25, 8.86], "La14": [9.23, 2.0, 6.92], "La15": [5.1, 6.84, 8.0], "La16": [2.03, 3.06, 4.61], "La17": [10.99, 10.38, 5.57], "La18": [10.89, 8.59, 11.68], "La19": [8.29, 9.49, 8.28], "O20": [2.77, 7.09, 5.68], "O21": [8.95, 10.99, 6.29], "O22": [1.11, 5.15, 5.8], "O23": [4.07, 0.0, 7.26], "O24": [2.17, 2.31, 6.85], "O25": [2.13, 4.99, 2.81], "O26": [11.23, 2.18, 9.66], "O27": [1.05, 8.43, 1.99], "O28": [6.11, 4.75, 8.75], "O29": [0.45, 8.97, 9.79], "O30": [10.27, 4.05, 8.0], "O31": [6.45, 2.63, 1.75], "O32": [5.21, 0.39, 9.42], "O33": [1.73, 1.18, 9.04], "O34": [5.89, 10.26, 2.7], "O35": [4.79, 6.58, 1.01], "O36": [1.58, 9.41, 4.34], "O37": [9.56, 0.3, 8.83], "O38": [3.09, 4.09, 12.76], "O39": [-0.1, 6.92, 8.24], "O40": [9.83, 8.36, 1.66], "O41": [7.16, 8.4, 6.33], "O42": [2.78, 8.4, 11.36], "O43": [4.95, 7.71, 3.37], "O44": [5.21, 2.36, 7.78], "O45": [7.23, 3.42, 6.64], "O46": [10.95, 10.37, 3.06], "O47": [11.35, 2.41, 3.29], "O48": [6.78, 0.2, 7.2], "O49": [1.0, 4.36, 9.55], "O50": [6.89, 7.72, 9.32], "O51": [4.47, 0.16, -0.29], "O52": [9.88, 7.75, 9.54], "O53": [4.22, 6.35, 10.51], "O54": [8.41, 6.4, 4.69], "O55": [9.17, 1.73, 11.07], "O56": [7.08, 7.73, 1.85], "O57": [10.85, 7.92, 4.13], "O58": [8.65, 9.45, 3.68], "O59": [6.31, 5.38, 2.65], "O60": [6.08, 6.04, 5.99], "O61": [8.91, 3.49, 2.67], "O62": [4.16, 2.32, 3.9], "O63": [11.52, 1.29, 6.61], "O64": [6.67, 1.3, 11.32], "O65": [3.29, 8.36, 8.47], "O66": [7.57, 3.89, 11.29], "O67": [4.69, 9.82, 4.89], "O68": [1.9, 2.44, 2.27], "O69": [10.53, 5.81, 0.51], "O70": [3.0, 5.49, 7.84], "O71": [7.98, 9.22, 11.2], "O72": [10.54, 4.64, 10.42], "O73": [7.57, 2.56, 9.08], "O74": [4.69, 2.82, 10.55], "O75": [8.45, 6.34, 7.27], "O76": [5.42, 8.64, 11.3], "O77": [10.81, 5.09, 3.42], "O78": [3.41, 9.66, 2.52], "O79": [0.43, 6.75, 11.61], "O80": [10.78, 11.03, 11.55], "O81": [7.37, 1.86, 4.06], "O82": [1.22, 10.73, 7.26], "O83": [10.42, 8.93, 7.3], "O84": [7.2, 6.57, 11.58], "O85": [9.87, 3.5, 5.2], "O86": [1.48, 11.13, 2.13], "O87": [0.69, 4.02, 0.8], "O88": [3.65, 4.54, 5.53], "O89": [8.69, 1.0, 1.83], "Si90": [10.1, 8.98, 3.14], "Si91": [1.76, 9.68, 2.75], "Si92": [4.15, 7.63, 11.54], "Si93": [7.51, 6.82, 5.98], "Si94": [6.5, 3.36, 8.05], "Si95": [2.63, 5.58, 6.24], "Si96": [6.91, 8.04, 10.94], "Si97": [-0.56, 5.61, 12.13], "Si98": [1.21, 1.16, 7.49], "Si99": [10.27, 0.93, 10.11], "Si100": [11.28, 3.74, 9.22], "Si101": [10.29, 3.56, 3.65], "Si102": [7.83, 2.18, 2.52], "Si103": [4.75, 9.32, 3.36], "Si104": [7.74, 2.42, 10.74], "Si105": [2.14, 3.92, 1.61], "Si106": [5.8, 6.87, 2.28], "Si107": [11.1, 8.06, 8.48], "Si108": [5.38, 0.68, 7.8], "Si109": [5.1, 1.28, 10.8], "Al110": [5.8, 3.87, 4.61]}}, "gap_in_hse06_ev": 5.89, "gap_in_r2scan_ev": 4.62, "levels": [{"charges": "+1/0", "above_valence_edge_in_hse06_ev": 1.03, "below_conduction_edge_in_hse06_ev": 4.86, "above_valence_edge_in_r2scan_ev": 0.26, "notes_on_hse06": ["Here the spin changes on the atoms beside the Al, and hardly on the Al itself."]}, {"charges": "0/−1", "above_valence_edge_in_hse06_ev": 5.68, "below_conduction_edge_in_hse06_ev": 0.21, "above_valence_edge_in_r2scan_ev": 4.91}], "vertical_levels": [{"from_charge": "+1", "to_charge": "0", "above_valence_edge_in_hse06_ev": 3.19, "below_conduction_edge_in_hse06_ev": 2.71}, {"from_charge": "−1", "to_charge": "0", "above_valence_edge_in_hse06_ev": 2.82, "below_conduction_edge_in_hse06_ev": 3.07}], "states_in_hse06": [{"charge": "+1", "unpaired_electrons": 1, "carriers": "on or beside the defect", "lowest_of_the_charges_tried_at_fermi_levels": "below 1.03 eV", "formation_energy_in_r2scan_ev": 3.19, "correction_included_in_hse06_ev": -0.12, "bonds_of_the_added_Al": "O at 1.81, O at 1.82, O at 1.84, O at 1.89, O at 2.04 Å", "atoms_with_most_spin": [{"atom": "O62", "spin": 0.93, "from_the_added_atom_angstrom": 2.0, "bonds": "Al at 2.04, La at 2.49, La at 2.64 Å"}], "other_minima": [{"uncorrected_energy_over_this_in_hse06_ev": -0.08, "unpaired_electrons": 1, "carriers": "some trapped elsewhere in the film"}], "unpaired_electrons_tried_in_either_method": [1], "starts": {"HSE06": 3, "r²SCAN": 14}, "largest_force_ev_per_angstrom": 0.013, "relaxed_positions_of_atoms_that_moved_over_0.15_angstrom": {"La1": [0.88, 6.9, 3.27], "La2": [10.51, 5.81, 5.94], "La3": [8.75, 5.66, 9.65], "La4": [4.85, 1.27, 2.19], "La5": [2.74, 9.24, 6.31], "La6": [5.38, 4.09, -0.17], "La7": [7.02, 10.32, 5.14], "La8": [8.67, 5.84, 2.05], "La9": [1.86, 6.59, 9.85], "La10": [2.48, 10.12, 9.7], "La11": [7.45, 9.86, 1.36], "La12": [11.17, 1.25, 1.29], "La13": [3.12, 3.28, 8.39], "La14": [9.46, 2.06, 6.82], "La16": [2.06, 3.17, 4.31], "La18": [10.73, 8.89, 11.81], "La19": [8.37, 9.58, 8.39], "O20": [2.3, 7.14, 5.32], "O22": [1.09, 4.93, 5.63], "O23": [4.01, -0.27, 7.25], "O24": [2.27, 2.09, 6.4], "O25": [2.18, 5.04, 2.61], "O26": [11.52, 2.29, 9.81], "O27": [0.98, 9.08, 2.14], "O28": [5.35, 4.49, 8.26], "O29": [0.45, 8.83, 10.06], "O30": [10.39, 4.02, 8.11], "O31": [6.67, 2.83, 1.39], "O32": [4.92, 0.12, 9.52], "O33": [1.87, 1.29, 8.8], "O34": [5.75, 10.05, 2.92], "O35": [4.97, 6.31, 0.95], "O36": [1.27, 10.02, 4.67], "O37": [9.71, 0.53, 8.74], "O38": [2.48, 5.27, 11.83], "O40": [9.87, 7.99, 1.77], "O41": [7.34, 8.29, 6.47], "O42": [2.99, 8.38, 11.38], "O43": [4.36, 7.71, 3.03], "O44": [5.23, 2.01, 7.72], "O45": [6.44, 3.53, 5.95], "O46": [10.72, 10.32, 2.9], "O47": [11.5, 2.57, 3.26], "O48": [6.7, -0.18, 7.38], "O49": [1.23, 4.31, 9.24], "O51": [5.53, 0.15, 0.18], "O52": [9.89, 7.8, 9.69], "O53": [4.51, 6.45, 10.41], "O55": [9.15, 2.42, 10.49], "O56": [6.91, 7.48, 2.19], "O57": [10.84, 8.04, 4.26], "O58": [8.5, 9.36, 3.58], "O59": [5.75, 5.35, 3.28], "O61": [8.93, 3.26, 2.8], "O62": [4.67, 2.96, 4.02], "O63": [11.61, 1.27, 6.43], "O64": [6.82, 1.42, 10.47], "O65": [3.16, 8.25, 8.5], "O66": [7.11, 4.12, 10.61], "O67": [4.7, 9.36, 5.1], "O68": [3.45, 3.04, 1.53], "O69": [10.03, 4.53, 0.43], "O70": [2.86, 5.73, 7.63], "O71": [8.11, 9.34, 11.26], "O72": [11.17, 4.99, 10.35], "O73": [7.57, 2.94, 8.37], "O74": [4.36, 2.53, 10.55], "O75": [8.39, 6.05, 7.32], "O76": [5.66, 8.58, 11.54], "O77": [10.73, 5.17, 3.26], "O78": [3.24, 10.15, 3.0], "O79": [-0.2, 6.82, 12.85], "O80": [10.45, 11.34, 11.63], "O81": [7.05, 1.29, 3.4], "O82": [1.15, 10.56, 7.44], "O83": [10.48, 8.95, 7.46], "O84": [7.66, 6.72, 11.69], "O85": [9.98, 3.63, 5.2], "O86": [1.33, 11.84, 2.7], "O87": [0.76, 3.75, 0.94], "O88": [3.66, 4.78, 5.4], "O89": [8.72, 1.02, 1.39], "Si91": [1.54, 10.29, 3.1], "Si92": [4.35, 7.59, 11.58], "Si94": [6.19, 3.34, 7.51], "Si95": [2.47, 5.7, 6.05], "Si96": [7.14, 8.06, 10.99], "Si97": [-0.7, 5.32, 12.45], "Si98": [1.3, 1.11, 7.29], "Si99": [10.27, 1.27, 10.04], "Si100": [11.55, 3.81, 9.21], "Si102": [7.86, 2.1, 2.25], "Si103": [4.49, 9.24, 3.5], "Si104": [7.63, 2.73, 10.05], "Si105": [2.37, 4.23, 1.2], "Si106": [5.53, 6.71, 2.46], "Si107": [11.13, 8.04, 8.62], "Si108": [5.3, 0.37, 7.89], "Si109": [5.23, 1.19, 10.74], "Al110": [5.4, 4.64, 4.91]}}, {"charge": "0", "unpaired_electrons": 0, "lowest_of_the_charges_tried_at_fermi_levels": "above 1.03 eV and below 5.68 eV", "formation_energy_in_r2scan_ev": 3.45, "bonds_of_the_added_Al": "O at 1.77, O at 1.77, O at 1.79, O at 1.80 Å", "other_minima": [{"uncorrected_energy_over_this_in_hse06_ev": 0.27, "unpaired_electrons": 0}], "unpaired_electrons_tried_in_either_method": [0], "starts": {"HSE06": 2, "r²SCAN": 16}, "largest_force_ev_per_angstrom": 0.046, "relaxed_positions_of_atoms_that_moved_over_0.15_angstrom": {"La1": [0.9, 6.68, 3.32], "La2": [10.61, 5.7, 6.07], "La3": [8.75, 5.69, 9.8], "La4": [4.73, 1.21, 2.29], "La5": [2.72, 9.47, 6.16], "La6": [5.35, 4.02, -0.14], "La7": [7.02, 10.34, 5.17], "La8": [8.65, 5.67, 2.04], "La9": [1.84, 6.62, 9.87], "La10": [2.49, 10.11, 9.72], "La11": [7.47, 9.95, 1.44], "La12": [11.22, 1.17, 1.17], "La13": [3.12, 3.27, 8.47], "La14": [9.38, 2.08, 6.8], "La15": [5.05, 6.98, 8.15], "La16": [2.11, 3.0, 4.37], "La17": [10.93, 10.2, 5.69], "La18": [10.75, 8.93, 12.06], "La19": [8.34, 9.62, 8.52], "O20": [2.46, 7.24, 5.38], "O22": [1.15, 5.1, 5.59], "O23": [4.0, -0.21, 7.22], "O24": [2.13, 2.21, 6.62], "O25": [2.23, 4.9, 2.6], "O26": [11.51, 2.31, 9.73], "O27": [1.08, 8.84, 2.31], "O28": [5.33, 4.53, 8.28], "O29": [0.47, 8.83, 10.17], "O31": [6.7, 2.93, 1.45], "O32": [4.97, 0.1, 9.48], "O33": [1.84, 1.24, 8.94], "O34": [5.72, 9.96, 2.99], "O35": [4.98, 6.23, 1.02], "O36": [1.04, 10.36, 4.64], "O37": [9.58, 0.61, 8.71], "O38": [2.42, 5.3, 11.8], "O39": [-0.17, 6.94, 8.47], "O40": [9.92, 7.61, 1.91], "O41": [7.58, 8.41, 6.55], "O42": [2.98, 8.35, 11.44], "O43": [4.4, 7.59, 3.1], "O44": [5.24, 2.05, 7.7], "O45": [6.45, 3.66, 5.98], "O46": [10.58, 10.01, 2.15], "O48": [6.69, -0.14, 7.33], "O49": [1.22, 4.36, 9.2], "O50": [6.96, 7.83, 9.49], "O51": [5.62, 0.06, 0.16], "O52": [9.88, 7.84, 9.85], "O53": [4.5, 6.45, 10.45], "O54": [8.64, 6.38, 4.94], "O55": [9.17, 2.47, 10.49], "O56": [6.97, 7.39, 2.27], "O57": [10.95, 8.16, 4.27], "O59": [5.82, 5.3, 3.4], "O60": [6.15, 6.33, 6.04], "O61": [8.93, 3.22, 2.87], "O62": [3.8, 1.72, 4.12], "O64": [6.87, 1.39, 10.44], "O65": [3.14, 8.31, 8.45], "O66": [7.08, 4.09, 10.65], "O67": [4.85, 9.15, 5.23], "O68": [3.5, 3.0, 1.32], "O69": [10.03, 4.51, 0.35], "O70": [2.91, 5.73, 7.64], "O71": [8.07, 9.32, 11.45], "O72": [11.18, 4.99, 10.32], "O73": [7.56, 2.99, 8.38], "O74": [4.41, 2.46, 10.54], "O75": [8.45, 6.12, 7.49], "O76": [5.62, 8.56, 11.66], "O77": [10.78, 5.03, 3.22], "O78": [3.19, 9.95, 3.35], "O79": [-0.15, 6.75, 12.87], "O80": [10.47, 11.34, 11.5], "O81": [7.07, 1.25, 3.38], "O82": [1.13, 10.6, 7.5], "O83": [10.47, 9.05, 7.66], "O84": [7.59, 6.68, 11.72], "O85": [10.1, 3.56, 5.21], "O86": [1.35, 11.57, 2.31], "O87": [0.76, 3.69, 0.9], "O88": [3.78, 4.82, 5.39], "O89": [8.73, 1.06, 1.35], "Si90": [10.02, 8.76, 3.08], "Si91": [1.54, 10.19, 3.1], "Si92": [4.33, 7.55, 11.66], "Si93": [7.73, 6.82, 6.19], "Si94": [6.18, 3.4, 7.54], "Si95": [2.57, 5.77, 6.04], "Si96": [7.09, 8.07, 11.1], "Si97": [-0.68, 5.29, 12.43], "Si99": [10.25, 1.31, 9.98], "Si100": [11.55, 3.84, 9.16], "Si102": [7.85, 2.1, 2.25], "Si103": [4.55, 9.09, 3.65], "Si104": [7.64, 2.73, 10.06], "Si105": [2.38, 4.17, 1.15], "Si106": [5.58, 6.64, 2.52], "Si107": [11.1, 8.07, 8.78], "Si108": [5.3, 0.41, 7.86], "Si109": [5.29, 1.12, 10.74], "Al110": [5.54, 4.95, 5.11]}}, {"charge": "−1", "unpaired_electrons": 1, "carriers": "on or beside the defect", "lowest_of_the_charges_tried_at_fermi_levels": "above 5.68 eV", "formation_energy_in_r2scan_ev": 8.36, "correction_included_in_hse06_ev": 0.37, "bonds_of_the_added_Al": "O at 1.79, O at 1.85, O at 1.86 Å", "atoms_with_most_spin": [{"atom": "Al110", "spin": 0.67}], "other_minima": [{"uncorrected_energy_over_this_in_hse06_ev": -0.31, "unpaired_electrons": 1, "carriers": "some trapped elsewhere in the film"}], "unpaired_electrons_tried_in_either_method": [1], "starts": {"HSE06": 2, "r²SCAN": 17}, "largest_force_ev_per_angstrom": 0.025, "relaxed_positions_of_atoms_that_moved_over_0.15_angstrom": {"La1": [0.99, 6.67, 3.29], "La2": [10.64, 6.0, 5.75], "La3": [8.85, 5.84, 9.54], "La4": [3.88, 1.18, 1.81], "La5": [2.7, 9.39, 6.23], "La6": [5.94, 4.19, 0.31], "La7": [6.92, 10.58, 5.13], "La8": [8.92, 6.18, 2.35], "La9": [1.6, 6.75, 9.75], "La14": [9.2, 2.28, 7.11], "La15": [4.91, 6.9, 8.19], "La17": [10.7, 10.93, 5.49], "La18": [10.58, 8.66, 11.64], "La19": [8.24, 9.69, 8.29], "O20": [3.52, 7.18, 6.15], "O21": [8.73, 11.32, 6.52], "O22": [1.36, 5.7, 5.58], "O23": [3.84, -0.24, 7.35], "O24": [1.94, 2.71, 6.92], "O25": [2.54, 4.88, 3.07], "O26": [11.5, 1.9, 10.14], "O27": [1.03, 8.52, 1.62], "O28": [5.38, 4.54, 8.57], "O29": [0.4, 9.11, 9.83], "O30": [10.22, 3.91, 8.87], "O31": [6.75, 2.51, 1.61], "O33": [1.8, 1.12, 8.87], "O36": [1.69, 8.91, 4.07], "O38": [3.38, 3.94, 13.01], "O39": [-0.17, 7.16, 8.16], "O40": [9.72, 8.54, 1.67], "O41": [7.4, 8.42, 6.39], "O42": [2.73, 8.24, 11.41], "O44": [4.94, 2.13, 7.72], "O45": [6.76, 3.52, 6.49], "O46": [11.15, 10.28, 3.16], "O47": [11.31, 2.19, 3.63], "O48": [6.49, -0.04, 7.16], "O49": [1.02, 4.29, 9.99], "O51": [4.58, -0.04, -0.25], "O52": [9.78, 8.13, 9.34], "O53": [4.06, 6.16, 10.52], "O55": [9.08, 2.0, 10.84], "O56": [7.12, 7.86, 1.73], "O57": [10.8, 7.67, 3.87], "O58": [8.82, 9.59, 3.9], "O59": [6.65, 5.45, 2.35], "O60": [6.21, 6.12, 6.16], "O61": [9.07, 3.45, 2.76], "O62": [3.58, 1.6, 3.89], "O63": [11.38, 1.49, 6.86], "O65": [3.05, 8.35, 8.62], "O66": [7.45, 4.05, 10.95], "O67": [4.57, 9.69, 4.88], "O68": [1.57, 2.76, 1.95], "O69": [11.07, 5.97, 1.03], "O70": [2.71, 5.53, 7.93], "O71": [7.82, 9.43, 11.08], "O72": [10.91, 4.04, 11.45], "O73": [7.29, 2.57, 8.87], "O74": [4.56, 2.7, 10.62], "O75": [8.68, 6.22, 7.23], "O76": [5.41, 8.36, 11.15], "O77": [10.99, 4.94, 3.5], "O78": [3.47, 9.55, 2.39], "O79": [-0.56, 6.62, 11.01], "O80": [10.31, 11.0, 11.82], "O81": [7.7, 1.51, 3.91], "O82": [1.12, 11.23, 6.7], "O83": [10.53, 9.26, 7.16], "O84": [7.79, 6.8, 11.57], "O85": [9.92, 3.68, 5.39], "O87": [1.61, 5.22, 0.72], "O88": [3.86, 4.58, 5.79], "O89": [9.02, 1.05, 1.65], "Si91": [1.82, 9.56, 2.58], "Si92": [4.1, 7.45, 11.51], "Si93": [7.66, 6.85, 6.07], "Si94": [6.1, 3.28, 7.93], "Si95": [2.81, 5.75, 6.3], "Si97": [-0.39, 5.71, 12.32], "Si98": [1.15, 1.37, 7.4], "Si99": [10.18, 0.95, 10.24], "Si100": [11.39, 3.51, 9.91], "Si101": [10.34, 3.48, 3.83], "Si102": [8.06, 2.1, 2.48], "Si104": [7.61, 2.54, 10.52], "Si105": [2.43, 4.1, 1.66], "Si106": [5.93, 6.88, 2.16], "Si107": [11.09, 8.36, 8.36], "Si108": [5.15, 0.5, 7.8], "Al110": [5.68, 4.58, 5.41]}}]}